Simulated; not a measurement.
{"formula": "Sr5V3O13", "space_group": "P6_3/m", "property": "orbital make-up of the electronic states", "method": {"name": "r²SCAN, with Löwdin's projections of the states", "program": "our DFT code", "known_error": "In our tests on 61 crystals, our DFT code and VASP agreed within 0.05 eV on a centre and 1 point on a share nine times in ten, but another choice of orbitals often changes a share by 10 to 60% of itself, and typically moves a centre by 0.1 eV, or by 0.3 for an early metal's d and 0.7 for a metal's p."}, "notes": ["Our DFT code projects the states on free atoms' orbitals, made orthogonal by Löwdin's method, and our own script averages over energy, so counts and shares are approximate.", "A shell's centre is the mean energy of the middle 80% of its filled states, over all its element's atoms, and its marks are the means around their 10% and 90% points. Its count includes its share of the bonds, so a formally empty shell has one too.", "What a shell has below the lowest energy that is counted, as in the 2s bands of N, O and F, is left out, so its count can be short.", "Energies are from the valence-band top, and states are counted down to −12 eV. A shell may have gaps between its marks, so its centre is a mean and needn't be a level. Weight in a distant band can pull a mark far out, and the centre too.", "The shares of the highest filled and the lowest empty state are means over any states that are degenerate with them. Those within 0.3 eV can differ, since a flatter band nearby can outweigh that state.", "The rest of the states lies in shells that aren't named, such as most elements' outer s, or in no orbital, as between the atoms. Most metals' empty p shells aren't projected on, so their neighbours' counts and shares take in part of that weight.", "The empty d shell of Sr is projected on for the shares, and not for the counts.", "The d shell of Sr is wide enough to take in part of the neighbours' states, so its weight in the filled states can be too high.", "The remaining notes are on the crystal's structure and ground state.", "Where the moments lie on non-metals, the gap in r²SCAN can be far narrower than a hybrid functional's.", "r²SCAN can choose the wrong magnetic order, or give one to a crystal that really has none."], "values": {"filled_shells": {"V 3d": {"electrons_per_atom": 3.0, "centre_eV": -2.64, "lower_mark_eV": -3.1, "upper_mark_eV": -2.0}, "O 2p": {"electrons_per_atom": 5.0, "centre_eV": -1.5, "lower_mark_eV": -2.9, "upper_mark_eV": -0.3}}, "shares_within_0.3_eV_of_the_valence_band_top_percent": {"O 2p": 96, "Sr 4d": 2, "the rest": 2}, "shares_within_0.3_eV_of_the_conduction_band_bottom_percent": {"O 2p": 86, "Sr 4d": 11, "V 3d": 1, "the rest": 2}, "shares_of_the_highest_filled_state_percent": {"O 2p": 95, "Sr 4d": 2, "the rest": 3}, "shares_of_the_lowest_empty_state_percent": {"O 2p": 84, "Sr 4d": 12, "V 3d": 1, "the rest": 3}}, "structure": {"cell": {"a": 10.072, "c": 7.426}, "sites": [["Sr", "4f", "1/3", "2/3", 0.0014], ["Sr", "6h", 0.0097, 0.2561, 0.25], ["V", "6h", 0.3996, 0.3665, 0.25], ["O", "2a", 0, 0, 0.25], ["O", "6h", 0.1625, 0.6787, 0.25], ["O", "6h", 0.5327, 0.1292, 0.25], ["O", "12i", 0.094, 0.3433, 0.5669]], "relaxed_in": "r²SCAN", "starting_structure": "a calculated one from the Alexandria database"}, "ground_state": {"method": "r²SCAN", "program": "our DFT code", "energy_above_hull_meV_per_atom": 20, "magnetic_order": "antiferromagnetic"}, "run_times": {"this_property": ["Our DFT code, r²SCAN single point with density of states, 2 runs (42 atoms, 36 k-points, 392-point k-mesh for the density of states, spin-polarised): 4.3 to 4.6 min each on 16 vCPUs (AMD EPYC).", "Of these, the runs added for the analysis of the shells (methods run: r²SCAN) used 70 vCPU-minutes.", "Of these, the runs added for the analysis of the band edges (methods run: r²SCAN) used 74 vCPU-minutes.", "A calculation may also rest on runs that weren't added for it."]}}